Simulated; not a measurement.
{"formula": "TmMo2SbO9", "space_group": "C2/c", "property": "electric field gradients and quadrupole couplings", "method": {"name": "r²SCAN", "program": "our DFT code", "known_error": "In our tests on 74 crystals, 83 quadrupole couplings of various elements lay typically 10% from the measured ones, and within 25% four times in five, though small ones can be far off."}, "notes": ["The gradients are for atoms at rest. Vzz is the tensor's principal value of largest size. A coupling is the size of eQVzz/h, for the isotope's tabulated quadrupole moment Q (Stone, IAEA, INDC(NDS)-0833, 2021). A site's number counts its element's sites in the structure's order.", "Spin–orbit coupling is left out, which can move the gradients at and beside Sb. In our tests it moved some heavy elements' by next to nothing, and Bi's in Bi₂Se₃ by over half.", "Any hyperfine field from the 4f moments of Tm is left out.", "The remaining notes are on the crystal's structure and ground state.", "Tm is calculated as trivalent, with its 4f electrons held in the core, so their moment and levels are left out. Its PAW file is pslibrary's, regenerated with an added f projector that was set by agreement with VASP.", "Tm's empty 4f level may really lie below the conduction band, and narrow the gap.", "The gap in r²SCAN is usually too narrow, unless a real 4f level lies inside it.", "The ground state's values with spin–orbit coupling are our DFT code's without it, plus the changes that VASP finds in r²SCAN, since our DFT code can't add it with our PAW files that hold 4f electrons in the core."], "caution": "Some of these results are doubtful; see the notes after them.", "values": {"sites": {"Tm1": {"Vzz_1e21_V_per_m2": null}, "Tm2": {"Vzz_1e21_V_per_m2": null}, "Mo1": {"Vzz_1e21_V_per_m2": 8.93, "asymmetry": 0.31, "isotope": "95Mo", "quadrupole_coupling_size_MHz": 4.75, "highest_NQR_line_MHz": 1.4}, "Mo2": {"Vzz_1e21_V_per_m2": 1.79, "asymmetry": 0.5, "isotope": "95Mo", "quadrupole_coupling_size_MHz": 0.955, "highest_NQR_line_MHz": 0.274}, "Sb": {"Vzz_1e21_V_per_m2": -39.8, "asymmetry": 0.07, "Vzz_axis": "at 38° to its shortest bond (to O)", "isotope": "121Sb", "quadrupole_coupling_size_MHz": 522, "highest_NQR_line_MHz": 157}, "O1": {"Vzz_1e21_V_per_m2": 6.26, "asymmetry": 0.96, "isotope": "17O", "quadrupole_coupling_size_MHz": 3.87, "highest_NQR_line_MHz": 1.03}, "O2": {"Vzz_1e21_V_per_m2": 2.4, "asymmetry": 0.97, "isotope": "17O", "quadrupole_coupling_size_MHz": 1.48, "highest_NQR_line_MHz": 0.394}, "O3": {"Vzz_1e21_V_per_m2": 2.66, "asymmetry": 0.26, "isotope": "17O", "quadrupole_coupling_size_MHz": 1.65, "highest_NQR_line_MHz": 0.488}, "O4": {"Vzz_1e21_V_per_m2": -2.48, "asymmetry": 0.73, "isotope": "17O", "quadrupole_coupling_size_MHz": 1.54, "highest_NQR_line_MHz": 0.425}, "O5": {"Vzz_1e21_V_per_m2": -3.27, "asymmetry": 0.86, "isotope": "17O", "quadrupole_coupling_size_MHz": 2.02, "highest_NQR_line_MHz": 0.547}, "O6": {"Vzz_1e21_V_per_m2": 2.53, "asymmetry": 0.5, "isotope": "17O", "quadrupole_coupling_size_MHz": 1.57, "highest_NQR_line_MHz": 0.45}, "O7": {"Vzz_1e21_V_per_m2": 1.79, "asymmetry": 0.67, "isotope": "17O", "quadrupole_coupling_size_MHz": 1.11, "highest_NQR_line_MHz": 0.309}, "O8": {"Vzz_1e21_V_per_m2": 3.87, "asymmetry": 0.55, "isotope": "17O", "quadrupole_coupling_size_MHz": 2.4, "highest_NQR_line_MHz": 0.682}, "O9": {"Vzz_1e21_V_per_m2": 8.64, "asymmetry": 0.11, "isotope": "17O", "quadrupole_coupling_size_MHz": 5.35, "highest_NQR_line_MHz": 1.6}}}, "structure": {"cell": {"a": 12.823, "b": 13.967, "c": 10.618, "beta": 123.99}, "sites": [["Tm", "4e", 0, 0.1265, 0.25], ["Tm", "4e", 0, 0.6701, 0.25], ["Mo", "8f", 0.1527, 0.1071, 0.0262], ["Mo", "8f", 0.246, 0.1883, 0.6947], ["Sb", "8f", 0.1353, 0.4807, 0.5333], ["O", "8f", 0.0183, 0.4408, 0.6019], ["O", "8f", 0.0814, 0.0134, 0.898], ["O", "8f", 0.082, 0.2154, 0.931], ["O", "8f", 0.1151, 0.2632, 0.2693], ["O", "8f", 0.1311, 0.0889, 0.1749], ["O", "8f", 0.1399, 0.1662, 0.5008], ["O", "8f", 0.1779, 0.2704, 0.7539], ["O", "8f", 0.1864, 0.4084, 0.9215], ["O", "8f", 0.2163, 0.4245, 0.2034]], "relaxed_in": "r²SCAN", "starting_structure": "a calculated one from the Materials Project"}, "ground_state": {"method": "r²SCAN", "program": "our DFT code", "energy_above_hull_meV_per_atom": 0, "magnetic_order_without_4f_moments": "none"}, "notes_on_the_results": {"notes": ["In 10²¹ V/m², Vzz comes out as −6.32 (asymmetry 1.00) at Tm1 and +6.83 (asymmetry 0.07) at Tm2. That isn't given as a value, since the 4f electrons are frozen as a round shell, which leaves out their own gradient.", "Among the atoms of Sb, Vzz lies along 2 different directions.", "By Löwdin's projections, Sb's p orbital along the axis of Vzz holds 0.84 electrons, and the two across it 0.49 each on average. These counts move charge from anions to cations, so they compare only between sites with like neighbours, and to about 0.03 electron. In our tests such counts followed large changes of a gradient, but not always those of about 10%.", "Where the asymmetry is near 1, Vzz's sign and axis say little."]}, "run_times": {"this_property": ["Our DFT code, r²SCAN single point with electric field gradients (52 atoms, 60 k-points): 46 s on 16 vCPUs (AMD EPYC).", "Our DFT code, r²SCAN single point (52 atoms, 60 k-points): 60 s on 16 vCPUs (AMD EPYC).", "Together these used 28 vCPU-minutes."]}}